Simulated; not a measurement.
{"formula": "C12H11BrN2O2", "space_group": "P-1", "property": "relaxed structure and formation energy", "method": {"name": "r²SCAN+rVV10", "program": "dft", "known_error": "On molecular and organic crystals with hydrogen in our tests, none with a Hubbard U, it put 14 formation energies 0.1 eV per atom below their measured enthalpies, and made volumes 5% too small, on average. Its competing phases and elements may have used any of our builds. Put on one zero, their energies agreed within 0.13 meV per atom in nine of ten, but about one magnetic run in fifty ended in another state."}, "notes": ["The hull is built from a list of measured and predicted phases of these elements, in the same method. Most of those were relaxed by a learned potential and then loosely by DFT, which in a few left the potential's cell as it was.", "The formation energy leaves out zero-point energy, which matters with so much hydrogen, and in our tests those of compounds rich in N–H bonds lay 0.06 to 0.19 eV per atom below their measured enthalpies.", "The cohesive energy is relative to free atoms, and not to free molecules.", "An organic compound can lie far above the hull and still keep, since its bonds change only over high barriers.", "The groups are judged by their atoms' distances, and leave out bonds to metals.", "A label such as C1 counts that element's sites, in the structure's order.", "The formation energy is relative to graphite, H₂ molecules, O₂ molecules, N₂ molecules and solid Br₂.", "Our list of phases has no other structure of this formula, so none was compared.", "In a crystal of molecules, the gap in r²SCAN+rVV10 was typically 35 to 45% narrower than by G₀W₀ in our tests."], "structure": {"cell": {"a": 7.332, "b": 7.117, "c": 11.886, "alpha": 81.78, "beta": 88.15, "gamma": 68.72}, "sites": [["C", "2i", 0.0184, 0.2375, 0.0274], ["C", "2i", 0.0579, 0.1272, 0.1354], ["C", "2i", 0.0898, 0.9178, 0.803], ["C", "2i", 0.1035, 0.1764, 0.5106], ["C", "2i", 0.1008, 0.6937, 0.5132], ["C", "2i", 0.162, 0.0502, 0.6133], ["C", "2i", 0.1694, 0.6984, 0.0188], ["C", "2i", 0.2447, 0.1656, 0.4264], ["C", "2i", 0.2787, 0.851, 0.8495], ["C", "2i", 0.318, 0.7414, 0.958], ["C", "2i", 0.3325, 0.3463, 0.7642], ["C", "2i", 0.3329, 0.4572, 0.6465], ["H", "2i", 0.1045, 0.8786, 0.323], ["H", "2i", 0.1325, 0.2736, 0.9797], ["H", "2i", 0.2029, 0.0791, 0.1735], ["H", "2i", 0.2325, 0.2637, 0.7678], ["H", "2i", 0.2869, 0.4526, 0.8264], ["H", "2i", 0.3159, 0.9568, 0.6278], ["H", "2i", 0.3958, 0.8827, 0.8025], ["H", "2i", 0.3877, 0.3543, 0.5832], ["H", "2i", 0.4213, 0.553, 0.6419], ["H", "2i", 0.4639, 0.6905, 0.9949], ["H", "2i", 0.48, 0.238, 0.7871], ["O", "2i", 0.1308, 0.5863, 0.6171], ["O", "2i", 0.2323, 0.6857, 0.4456], ["N", "2i", 0.0394, 0.0342, 0.6954], ["N", "2i", 0.362, 0.1518, 0.3568], ["Br", "2i", 0.2232, 0.5483, 0.167]], "relaxed_in": "r²SCAN+rVV10", "before_relaxation": {"source": "a measured one from the Crystallography Open Database", "space_group": "P-1", "cell": {"a": 7.496, "b": 7.525, "c": 12.064, "alpha": 80.28, "beta": 86.77, "gamma": 67.73}, "sites": [["C", "2i", 0.0159, 0.2329, 0.0315], ["C", "2i", 0.0542, 0.1248, 0.1369], ["C", "2i", 0.0889, 0.9187, 0.802], ["C", "2i", 0.0995, 0.1753, 0.512], ["C", "2i", 0.1011, 0.6986, 0.5119], ["C", "2i", 0.1564, 0.053, 0.6123], ["C", "2i", 0.1673, 0.7029, 0.0141], ["C", "2i", 0.2419, 0.1699, 0.4276], ["C", "2i", 0.273, 0.8528, 0.8471], ["C", "2i", 0.3112, 0.7446, 0.954], ["C", "2i", 0.3271, 0.3581, 0.7579], ["C", "2i", 0.3283, 0.4673, 0.6434], ["H", "2i", 0.0817, 0.8969, 0.3172], ["H", "2i", 0.1126, 0.2629, 0.9907], ["H", "2i", 0.1776, 0.0806, 0.1674], ["H", "2i", 0.2425, 0.2889, 0.7588], ["H", "2i", 0.2829, 0.4475, 0.8108], ["H", "2i", 0.2869, 0.9772, 0.6226], ["H", "2i", 0.3703, 0.881, 0.8059], ["H", "2i", 0.3809, 0.378, 0.5899], ["H", "2i", 0.4067, 0.5447, 0.6425], ["H", "2i", 0.4342, 0.7004, 0.985], ["H", "2i", 0.4553, 0.2674, 0.7782], ["O", "2i", 0.1297, 0.5925, 0.6141], ["O", "2i", 0.2296, 0.6941, 0.4451], ["N", "2i", 0.039, 0.0356, 0.6951], ["N", "2i", 0.3584, 0.16, 0.3614], ["Br", "2i", 0.2172, 0.5548, 0.1602]]}}, "values": {"formation_energy_eV_per_atom": -0.139, "energy_above_hull_meV_per_atom": 272, "cohesive_energy_eV_per_atom": 4.96, "band_gap_eV": 2.69, "gap_is_direct": false, "least_direct_gap_eV": 2.7, "density_g_per_cm3": 1.71, "volume_Å3_per_atom": 10.21, "magnetic_order": "none", "covalent_groups_of_non_metals_per_formula_unit": {"C12H11BrN2O2": 1}, "dimensions_of_bonding": 0, "is_polar": false, "nearest_neighbours_Å": {"H–N": 1.02, "C–H": 1.08, "C–N": 1.16, "C–O": 1.23, "C–C": 1.38, "C–Br": 1.9}, "neighbours": {"C1, C2, C9 and C10": "1 H at 1.08 Å and 2 C at 1.38 to 1.40 Å (C–C–C 119 to 120°)", "C3": "2 C at 1.39 and 1.40 Å and 1 N at 1.40 Å", "C4": "3 C (1 at 1.39, 1 at 1.41 and 1 at 1.46 Å)", "C5": "2 O at 1.23 and 1.34 Å and 1 C at 1.46 Å", "C6": "1 H at 1.09 Å, 1 N at 1.33 Å and 1 C at 1.39 Å (N–C–C 124°)", "C7": "2 C at 1.39 Å (121° apart) and 1 Br at 1.90 Å", "C8": "1 N at 1.16 Å and 1 C at 1.41 Å (N–C–C 178°)", "C11": "3 H at 1.09 Å and 1 C at 1.50 Å", "C12": "2 H at 1.09 Å (107° apart), 1 O at 1.45 Å and 1 C at 1.50 Å (O–C–C 107°)", "H1": "1 N at 1.02 Å, facing 1 O at 1.86 Å (N–H···O 133°)", "H2, H3, H4, H5, H6, H7, H8, H9, H10 and H11": "1 C at 1.08 to 1.09 Å", "O1": "2 C at 1.34 and 1.45 Å (115° apart)", "O2": "1 C at 1.23 Å", "N1": "1 H at 1.02 Å and 2 C at 1.33 and 1.40 Å (C–N–C 126°)", "N2": "1 C at 1.16 Å", "Br": "1 C at 1.90 Å"}, "lowest_mixture_of_other_formulas": [{"formula": "C", "share_of_atoms": 0.429}, {"formula": "NH3·H2O", "space_group": "Pbca", "share_of_atoms": 0.25, "formation_energy_eV_per_atom": -0.675}, {"formula": "NH4Br", "space_group": "P-43m", "share_of_atoms": 0.214, "formation_energy_eV_per_atom": -0.6, "structure_is_from": "the Materials Project"}, {"formula": "H2O", "space_group": "R-3", "share_of_atoms": 0.107, "formation_energy_eV_per_atom": -1.067, "structure_is_from": "the Materials Project"}], "energy_above_that_mixture_meV_per_atom": 272}, "measured": ["Measured at an unlisted temperature: a = 7.496 Å, b = 7.525 Å, c = 12.064 Å, α = 80.28°, β = 86.77° and γ = 67.73° (Zhang et al., New J. Chem., 2016; COD 7055079). The relaxed volume is 7.9% smaller. In the measured cell, the relaxed fractional coordinates put every atom but H within 0.11 Å of its measured place, and every H within 0.25 Å. A measured place of H is often rough, above all where it was found with X-rays, which hardly see H and put it too near the atom that it is bonded to."], "notes_on_the_results": {"notes": ["DFT reaches this structure both by itself and after a learned potential has taken the relaxation's first steps. No distortion of lower symmetry was looked for, except any that an order of spins or orbitals brings, so the crystal may be unstable against one.", "Its volume ends 8% smaller than in the measured structure from which it began. The calculation leaves out thermal and zero-point expansion.", "The strongest bonds, judged by their lengths, form separate C₁₂H₁₁O₂N₂Br groups, and the shortest contact between those is H–N at 2.21 Å. Between atoms other than H it is C–C at 3.13 Å.", "No moments survive from a start with parallel spins.", "The band gap is indirect, from a point near k = (−0.3, 0.4, 0.04) to the zone-boundary point k = (0, 0.5, 0). At their nearest, the two edges' k-points lie 0.25 Å⁻¹ apart. The least direct gap lies at the zone-boundary point k = (0, 0.5, 0). Here k is in the reciprocal axes of the conventional cell."]}, "run_times": {"relaxation_and_ground_state": ["The learned potential PET-MAD, first guess at the structure, which DFT may not use (56 atoms): 41 s on 4 vCPUs (AMD EPYC).", "r²SCAN+rVV10 single point, 2 runs (56 atoms, 18 k-points, spin-polarised): 11 to 14 s each on 16 vCPUs (AMD EPYC).", "r²SCAN+rVV10 relaxation, 4 runs (56 atoms): from 11 s (18 k-points, 2 steps) to 34 s (18 k-points, 15 steps) on 16 vCPUs (AMD EPYC), summing to 88 s.", "r²SCAN+rVV10 single point with band energies, 2 runs (56 atoms, 18 k-points): 16 s (bands at 31 k-points) and 24 s (bands at 90 k-points) on 16 vCPUs.", "Together these used 44 vCPU-minutes."]}}